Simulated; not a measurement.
{"formula": "C16H20CoMo6N6O22", "space_group": "P-1", "property": "Bader charges", "method": {"name": "r²SCAN+rVV10, with Bader's analysis of the density", "program": "our DFT code", "known_error": "In our tests on over 100 crystals, our DFT code's and VASP's mean charges of an element differed by 0.01 e in the median, and by about 0.3 e at most, in perchlorates, where our DFT code's match a calculation with all the electrons."}, "notes": ["Sites are numbered by element in the order of the structure's list, and are given only where an element's atoms differ by 0.05 e or more.", "A Bader charge is not an oxidation state: in a salt it's usually smaller, and in an alloy it also counts how the atoms share the space.", "Our own script averages the atoms' charges, and gives any maximum of the density on a bond between two like atoms of a non-metal or metalloid to those atoms.", "The remaining notes are on the crystal's structure and ground state.", "Without a U, the gap in r²SCAN+rVV10 of a compound with moments on an open d shell can be several times too narrow.", "r²SCAN+rVV10 can choose the wrong magnetic order, or give one to a crystal that really has none."], "caution": "The crystal's structure or ground state is in some doubt; see the notes after the results.", "values": {"mean_charges_e": {"Co": 1.5, "Mo": 2.78, "C": 0.25, "O": -1.03, "N": -0.97, "H": 0.31}, "charges_of_unlike_sites_e": {"C1": 0.48, "C2": 0.04, "C3": 0.45, "C4": -0.02, "C5": 0.52, "C6": 0.02, "C7": 0.03, "C8": 0.51, "O1": -0.85, "O2": -0.98, "O3": -1.19, "O4": -1.15, "O5": -1.17, "O6": -1.24, "O7": -0.94, "O8": -0.92, "O9": -0.87, "O10": -0.9, "O11": -1.14, "N1": -0.75, "N2": -0.83, "N3": -1.35, "H1": 0.51, "H2": 0.13, "H3": 0.14, "H4": 0.17, "H5": 0.11, "H6": 0.65, "H7": 0.64, "H8": 0.52, "H9": 0.12, "H10": 0.16}, "mean_basin_volumes_Å3": {"Co": 8.8, "Mo": 9.2, "C": 10.4, "O": 15.2, "N": 12.3, "H": 4.1}}, "structure": {"cell": {"a": 7.59, "b": 9.994, "c": 10.152, "alpha": 106.77, "beta": 92.26, "gamma": 99.19}, "sites": [["Co", "1a", 0, 0, 0], ["Mo", "2i", -0.004, 0.0954, 0.3803], ["Mo", "2i", 0.3043, 0.1949, 0.6433], ["Mo", "2i", 0.5059, 0.9257, 0.642], ["C", "2i", 0.1603, 0.7199, 0.8872], ["C", "2i", 0.1685, 0.6069, 0.3022], ["C", "2i", 0.1851, 0.6418, 0.0689], ["C", "2i", 0.2195, 0.6133, 0.9306], ["C", "2i", 0.2152, 0.5373, 0.3932], ["C", "2i", 0.2245, 0.5698, 0.1685], ["C", "2i", 0.3243, 0.4603, 0.1316], ["C", "2i", 0.3704, 0.3965, 0.2277], ["O", "2i", -0.0018, 0.728, 0.5912], ["O", "2i", 0.0109, 0.0301, 0.2029], ["O", "2i", 0.0468, 0.1264, 0.5974], ["O", "2i", 0.2537, 0.96, 0.6198], ["O", "2i", 0.2586, 0.0882, 0.4101], ["O", "2i", 0.2613, 0.1009, 0.0154], ["O", "2i", 0.3173, 0.2371, 0.821], ["O", "2i", 0.3336, 0.3546, 0.6074], ["O", "2i", 0.4249, 0.7513, 0.6255], ["O", "2i", 0.4508, 0.9953, 0.1832], ["O", "2i", 0.4808, 0.8736, 0.4043], ["N", "2i", 0.0929, 0.8082, 0.9904], ["N", "2i", 0.1074, 0.7587, 0.0989], ["N", "2i", 0.3162, 0.4365, 0.355], ["H", "2i", 0.0697, 0.8143, 0.1907], ["H", "2i", 0.09, 0.6897, 0.3372], ["H", "2i", 0.1617, 0.7362, 0.7867], ["H", "2i", 0.1759, 0.5604, 0.4972], ["H", "2i", 0.2759, 0.5257, 0.8692], ["H", "2i", 0.3039, 0.1364, 0.9398], ["H", "2i", 0.351, 0.0564, 0.0497], ["H", "2i", 0.3497, 0.3884, 0.4269], ["H", "2i", 0.3658, 0.4237, 0.0285], ["H", "2i", 0.4507, 0.3144, 0.2078]], "relaxed_in": "r²SCAN+rVV10", "starting_structure": "a measured one from the Crystallography Open Database"}, "ground_state": {"method": "r²SCAN+rVV10", "program": "our DFT code", "energy_above_hull_meV_per_atom": 151, "magnetic_order": "ferromagnetic", "kind_of_order_is_decided_in_this_method": false}, "notes_on_the_results": {"notes": ["The remaining notes are on the crystal's structure and ground state.", "The magnetic order is undecided, since the lowest states are too close to rank with confidence. The spins lie 7.6 Å or more apart and hardly couple, so they would be paramagnetic at all but the lowest temperatures.", "The gap depends on the order: in r²SCAN+rVV10 and on the same k-points, another state, with opposed spins and no net moment, has a gap that is 0.06 eV wider."]}, "run_times": {"this_property": ["Our DFT code, r²SCAN+rVV10 single point with Bader charges (71 atoms, 72 k-points, spin-polarised): 5.2 min on 16 vCPUs (AMD EPYC)."]}}